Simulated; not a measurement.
{"formula": "Fe3(PO4)2·4H2O", "space_group": "P2_1/c", "property": "refractive index and optical absorption", "method": {"name": "r²SCAN+U by independent particles, moved to HSE06's gap, without excitons, local fields, phonons or spin–orbit coupling", "program": "dft", "known_error": "We have no test on magnets, and in our tests on 54 other crystals with direct gaps over 1.2 eV, it missed the refractive index measured below the gap by 3% on average."}, "notes": ["In a magnet one shift for all transitions is crude, and those within an ion's own shell, which colour many such crystals, are missing.", "The onsets share the error of HSE06's gap. In our tests on 44 magnetic insulators of 3d metals, HSE06 missed the measured gap, mostly an edge of absorption, by 0.7 eV on average, and was usually too wide.", "The remaining notes are on the crystal's structure and ground state.", "In our tests on oxides, the gap in r²SCAN with a U missed measured ones by 0.5 eV on average, and was about as often too wide as too narrow.", "r²SCAN+U can choose the wrong magnetic order, or give one to a crystal that really has none."], "caution": "Some of these results are doubtful; see the notes after them.", "structure": {"cell": {"a": 9.263, "b": 4.682, "c": 10.545, "beta": 100.67}, "sites": [["Fe", "2a", 0, 0, 0], ["Fe", "4e", 0.3302, 0.0743, 0.1719], ["H", "4e", 0.0581, 0.0677, 0.6458], ["H", "4e", 0.0906, 0.2119, 0.2626], ["H", "4e", 0.3872, 0.5627, 0.3291], ["H", "4e", 0.4444, 0.2105, 0.908], ["P", "4e", 0.2377, 0.5339, 0.9512], ["O", "4e", 0.0979, 0.1504, 0.4073], ["O", "4e", 0.1006, 0.2433, 0.17], ["O", "4e", 0.1993, 0.71, 0.5313], ["O", "4e", 0.2901, 0.6438, 0.8291], ["O", "4e", 0.3589, 0.1462, 0.533], ["O", "4e", 0.4525, 0.1071, 0.8279]], "relaxed_in": "r²SCAN+U (U = 2.5 eV on Fe)", "starting_structure": "a measured one from the Crystallography Open Database"}, "values": {"refractive_index_at_long_wavelengths": 1.67, "electronic_permittivity": 2.78, "refractive_index_at_589_nm": 1.68, "refractive_index_at_589_nm_by_polarisation": {"nearly perpendicular to the bc plane": 1.67, "along b": 1.68, "at 7° from c": 1.7}, "birefringence_at_long_wavelengths": 0.028, "birefringence_at_589_nm": 0.029, "abbe_number": 57, "onset_of_direct_absorption_at_1_per_μm_eV": 4.33, "onset_above_band_gap_eV": 0.18, "onset_of_direct_absorption_at_10_per_μm_eV": 6.52, "direct_absorption_at_589_nm_per_μm": 0, "efficiency_of_an_ideal_solar_cell_0.5_μm_thick_by_direct_absorption_percent": 0.0}, "measured": ["Measured: refractive index 1.675 (ludlamite, at 589 nm, single tabulated value).", "Measured: size of the birefringence 0.04 (ludlamite, single crystal, at 589 nm)."], "ground_state": {"method": "r²SCAN+U", "program": "dft", "energy_above_hull_meV_per_atom": 0, "magnetic_order": "antiferromagnetic"}, "notes_on_the_results": {"notes": ["Every transition is moved up by 0.65 eV, which makes the least direct gap 4.15 eV, as in HSE06. That is also its band gap.", "The transition across r²SCAN+U's least direct gap, at Γ, is forbidden or nearly so: its Kane energy 2|p|²/m is under 0.01 eV. No transition at that point up to 3.0 eV higher has a mean Kane energy of 1 eV.", "Some polarisation reaches 1 per μm at 4.30 eV, but from 4.77 to 5.19 eV none does, and only at 5.61 eV do they all. The first polarisation lies at 40° from a and the last along b, 90° apart. In between, the strongest absorption falls back to 0.20 per μm, at 4.90 eV.", "A weaker band lies below the main absorption, and the onset at 1 per μm may be either's."]}, "run_times": {"this_property": ["HSE06 single point with band energies (50 atoms, 12 k-points, bands at 4 k-points, spin-polarised): 2.1 min on 16 vCPUs (AMD EPYC).", "r²SCAN+U single point with independent-particle optics, 2 runs (50 atoms, 90 k-points, spin-polarised): 3.8 min (1 k-point for the optics, 99 empty bands) and 36 min (144 empty bands) on 16 vCPUs (AMD EPYC).", "Together these used 11 vCPU-hours."]}}